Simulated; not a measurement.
{"material": "HfC on 6H-SiC(0001)", "family": "contacts to silicon carbide", "design": {"semiconductor": "6H-SiC", "face": "(0001)", "contact": "HfC"}, "name": "HfC on 6H-SiC(0001)", "semiconductor": "6H-SiC", "semiconductor_face": "(0001)", "contact": "HfC", "contact_structure": "rock salt", "contact_space_group": "Fm-3m", "spin": "none, so any magnetic order is left out", "terminating_element": null, "segregated_element": null, "method": "Periodic cells of alternating semiconductor and contact, each with two interfaces and its own orientation of the contact, which takes the strain. The learned potential PET-MAD chose each cell's endings and arrangement. Our DFT code then relaxed all but the semiconductor's middle in r²SCAN (PAW, 480 eV). A barrier joins r²SCAN's Fermi level to the bulk's HSE06 band edges through the electrostatic potential in that middle, with spin–orbit coupling in the valence edge. It is the named face's, and the interface energy is the mean of that face's and the opposite one's. The interface energy is against the bulk semiconductor and the strained contact, whose strain energy is the learned potential's, at the chemical potentials given, which are in the middle of any range that is left free, and against the pure element for any added atoms. That with no reservoir has each cell at the potentials that favour it least, of those that the two crystals allow. A relaxation has settled once its forces are under 0.12 eV/Å and the next step promises under 0.03 eV, or once they are under 0.35 eV/Å and two steps have gained under 0.03 eV.", "check_against_measurements": {"summary": "This method failed its comparison with measurements on such contacts. Against 8 published barriers of cleanly laid or reacted contacts on bare 6H-SiC, it was 0.39 eV off (root mean square), and 0.18 eV too high on average. Seven more, on oxygen-covered 3C-SiC, were 0.71 eV too low. Over all 15, the difference between two contacts was 0.51 eV off, which is worse than the 0.41 eV of predicting none, and had the right sign in only 12 of 23 pairs that differ by 0.2 eV or more. Most compounds, and interface energies, are unchecked. The calculated gaps are 0.11 to 0.14 eV under the measured ones in Hara's thesis (Kyoto University). So these values are this method's, and aren't known to be a real contact's.", "properties": {}}, "notes": ["with one cell, the barrier is that of the arrangement found, and another search could give a different one", "on this polar face the barrier is rough, as the potential's slope in the semiconductor's middle is followed in a straight line to the face", "every interface is clean and at 0 K; the search lets the outer 3 to 4 Å of each crystal mix, which for a reactive metal can take up most or all of the contact, as that may be only 11 Å thick", "the search is short and can miss the lowest arrangement, and the barriers have no image lowering or band bending", "the k-mesh is shifted to leave out the zone's centre, so states at a band's very edge aren't sampled; a negative barrier means that the Fermi level lies in the band, and its size is rough", "VASP supplied the band edges' small steps from the k-mesh to the true extrema, and the spin–orbit shift", "the search could add or remove outer atoms, so the element that meets the contact needn't be the one that usually ends this face"], "electron_barrier_eV": 1.2, "hole_barrier_eV": 1.71, "hse06_band_gap_eV": 2.91, "interface_energy_J_per_m2": 1.67, "interface_energy_with_no_reservoir_J_per_m2": 2.01, "values_are": "means over the cells", "cells_without_a_result": 0, "barrier_standard_error_eV": 0.27, "barrier_standard_error_is": "from the 0.27 eV by which such a contact's cells usually scatter", "chemical_potentials_against_the_elements_eV": {"Si": -0.36, "C": -0.36, "Hf": -1.93}, "cells": [{"contact_face": "(111)", "contact_strains_percent": [-6.2, -6.2], "area_angstrom2": 24.6, "formula": "C36Hf15Si24", "electron_barrier_eV": 1.2, "hole_barrier_eV": 1.71, "interface_energy_J_per_m2": 1.67, "rough_electron_barrier_at_the_opposite_face_eV": -0.18, "k_mesh": [6, 6, 1], "largest_force_eV_per_angstrom": 0.068, "relaxation_settled": true, "thickest_mixed_layer_angstrom": 0.0, "contact_atoms": 30, "contact_atoms_over_3.6_angstrom_from_the_semiconductors": 21, "structure_from_the_learned_potential": {"lattice_angstrom": [[0.0, 5.329, 0.0], [-4.615, -2.664, 0.0], [-1.54, -0.882, 33.077]], "species": ["C", "C", "C", "Hf", "Hf", "Hf", "C", "C", "C", "Si", "Si", "Si", "C", "C", "C", "Si", "Si", "Si", "C", "C", "C", "Si", "Si", "Si", "C", "C", "C", "Si", "Si", "Si", "C", "C", "C", "Si", "Si", "Si", "C", "C", "C", "Si", "Si", "Si", "C", "C", "C", "Si", "Si", "Si", "C", "C", "C", "Si", "Si", "Si", "Hf", "Hf", "Hf", "C", "C", "C", "Hf", "Hf", "Hf", "C", "C", "C", "Hf", "Hf", "Hf", "C", "C", "C", "Hf", "Hf", "Hf"], "cartesian_positions_angstrom": [[-0.003, 1.774, -13.429], [-1.542, -0.89, -13.429], [-3.08, 1.774, -13.429], [-0.002, 3.552, -12.181], [-1.541, 0.887, -12.181], [-3.079, -1.777, -12.181], [-1.539, 2.663, -10.422], [-3.077, -0.001, -10.422], [-0.0, -0.001, -10.422], [-1.539, -0.889, -9.743], [-3.077, 1.775, -9.743], [-0.0, 1.775, -9.743], [-1.54, -0.888, -7.873], [-3.077, 1.776, -7.874], [-0.0, 1.775, -7.874], [-0.001, -0.001, -7.225], [-1.539, 2.664, -7.226], [-3.078, 0.0, -7.226], [-3.079, 0.0, -5.353], [-0.002, 0.0, -5.352], [-1.54, 2.665, -5.353], [-0.002, 1.777, -4.713], [-1.54, 4.441, -4.713], [-3.078, 1.777, -4.713], [0.0, 1.776, -2.831], [-1.538, 4.441, -2.831], [-3.077, 1.776, -2.831], [-1.538, 0.888, -2.204], [-3.077, -1.776, -2.204], [0.0, 3.553, -2.204], [-1.538, 0.888, -0.317], [-3.077, -1.776, -0.317], [0.0, 3.553, -0.317], [-3.077, 0.0, 0.314], [0.0, 0.0, 0.314], [-1.538, 2.664, 0.314], [-3.077, 0.0, 2.206], [0.0, 0.0, 2.206], [-1.538, 2.664, 2.206], [-1.538, 0.888, 2.831], [-3.077, -1.776, 2.831], [0.0, 3.553, 2.831], [-1.538, 0.889, 4.731], [-3.076, -1.775, 4.731], [0.001, 3.553, 4.731], [0.0, 1.777, 5.344], [-1.538, 4.441, 5.344], [-3.076, 1.777, 5.344], [-1.54, 4.44, 7.244], [-3.078, 1.775, 7.244], [-4.616, -0.889, 7.244], [-3.078, -0.002, 7.842], [-0.002, 5.327, 7.842], [-1.54, 2.663, 7.842], [-1.538, 4.443, 9.994], [-4.614, -0.886, 9.994], [-3.076, 1.779, 9.994], [-1.539, 0.89, 11.287], [-4.616, 0.89, 11.287], [-3.077, 3.554, 11.287], [-4.614, 2.667, 12.703], [-3.076, 0.002, 12.703], [-1.538, 2.667, 12.703], [-4.616, -0.886, 14.067], [-1.54, 4.443, 14.067], [-3.078, 1.778, 14.067], [-3.078, 3.557, 15.456], [-4.616, 0.892, 15.456], [-1.54, 0.892, 15.456], [-1.541, 2.667, 16.844], [-3.08, 0.003, 16.844], [-4.618, 2.667, 16.844], [-4.618, -0.884, 18.204], [-1.541, 4.445, 18.204], [-3.079, 1.78, 18.204]]}, "structure_relaxed_in_r2scan": {"lattice_angstrom": [[0.0, 5.329, 0.0], [-4.615, -2.664, 0.0], [-1.54, -0.884, 33.114]], "species": ["C", "C", "C", "Hf", "Hf", "Hf", "C", "C", "C", "Si", "Si", "Si", "C", "C", "C", "Si", "Si", "Si", "C", "C", "C", "Si", "Si", "Si", "C", "C", "C", "Si", "Si", "Si", "C", "C", "C", "Si", "Si", "Si", "C", "C", "C", "Si", "Si", "Si", "C", "C", "C", "Si", "Si", "Si", "C", "C", "C", "Si", "Si", "Si", "Hf", "Hf", "Hf", "C", "C", "C", "Hf", "Hf", "Hf", "C", "C", "C", "Hf", "Hf", "Hf", "C", "C", "C", "Hf", "Hf", "Hf"], "cartesian_positions_angstrom": [[-0.002, 1.776, -13.443], [-1.54, -0.888, -13.443], [-3.078, 1.776, -13.443], [-0.004, 3.554, -12.187], [-1.543, 0.89, -12.187], [-3.081, -1.775, -12.187], [-1.539, 2.664, -10.42], [-3.077, -0.0, -10.42], [-0.001, -0.0, -10.42], [-1.539, -0.889, -9.753], [-3.077, 1.776, -9.753], [-0.0, 1.776, -9.753], [-1.538, -0.889, -7.87], [-3.076, 1.775, -7.87], [0.001, 1.776, -7.87], [0.001, -0.001, -7.234], [-1.538, 2.664, -7.233], [-3.076, -0.001, -7.233], [-3.076, -0.001, -5.347], [0.001, -0.001, -5.348], [-1.537, 2.663, -5.347], [0.001, 1.775, -4.712], [-1.537, 4.44, -4.712], [-3.076, 1.776, -4.712], [0.0, 1.776, -2.831], [-1.538, 4.441, -2.831], [-3.077, 1.776, -2.831], [-1.538, 0.888, -2.204], [-3.077, -1.776, -2.204], [0.0, 3.553, -2.204], [-1.538, 0.888, -0.317], [-3.077, -1.776, -0.317], [0.0, 3.553, -0.317], [-3.077, 0.0, 0.314], [0.0, 0.0, 0.314], [-1.538, 2.664, 0.314], [-3.077, 0.0, 2.206], [0.0, 0.0, 2.206], [-1.538, 2.664, 2.206], [-1.538, 0.888, 2.831], [-3.077, -1.776, 2.831], [0.0, 3.553, 2.831], [-1.538, 0.888, 4.714], [-3.076, -1.777, 4.714], [0.0, 3.552, 4.714], [0.0, 1.776, 5.342], [-1.538, 4.441, 5.342], [-3.076, 1.776, 5.342], [-1.539, 4.443, 7.217], [-3.078, 1.778, 7.217], [-4.616, -0.886, 7.217], [-3.078, 0.002, 7.858], [-0.001, 5.331, 7.858], [-1.54, 2.667, 7.858], [-1.54, 4.444, 10.048], [-4.617, -0.885, 10.048], [-3.079, 1.78, 10.048], [-1.538, 0.89, 11.347], [-4.615, 0.89, 11.347], [-3.076, 3.554, 11.347], [-4.615, 2.667, 12.758], [-3.077, 0.002, 12.758], [-1.539, 2.667, 12.758], [-4.617, -0.885, 14.126], [-1.54, 4.444, 14.126], [-3.078, 1.779, 14.126], [-3.077, 3.555, 15.488], [-4.616, 0.891, 15.488], [-1.539, 0.891, 15.488], [-1.541, 2.668, 16.889], [-3.08, 0.004, 16.889], [-4.618, 2.668, 16.889], [-4.619, -0.884, 18.226], [-1.542, 4.445, 18.226], [-3.08, 1.78, 18.226]]}}], "notes_on_the_results": {"notes": ["the search could add or remove atoms at the chemical potentials given, as if from a reservoir, and the interface energy includes what that gained; had the two crystals been their only source, with pure elements left over, the same cells would give 2.01 J/m², or less if those elements reacted in turn"]}, "run_times": ["structure search with the learned potential PET-MAD, 2 runs (75 to 181 atoms): 534 to 682 s each on 16 vCPUs (AMD EPYC, Intel Xeon).", "r²SCAN relaxation in our DFT code (75 atoms): 87 s on 16 vCPUs (AMD EPYC).", "r²SCAN single point in our DFT code (75 atoms): 208 s on 16 vCPUs (AMD EPYC)."]}